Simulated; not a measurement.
{"property": "how strain changes a hop's barrier", "host": "zinc-blende GaP", "formula": "GaP", "defect": "an interstitial Na", "symbol": "Na_i", "method": "Plane-wave PAW DFT, in a supercell of 256 sites with one k-point away from Γ, Gaussian smearing of 0.01 eV and no symmetry, at 0 K and without vibrations, dispersion or spin–orbit coupling. The starts are the lowest form and the highest saddle of the lowest path for long-range travel that a search with elastic bands had found in r²SCAN, without strain and with an older build. r²SCAN relaxed the atoms to 0.005 eV/Å without strain, and to 0.01 at each strain of the series. The saddle, to twice those forces, came from a minimum-mode search that tested its curvature and order once but not its ends, and was mostly followed by relaxations across that mode and our own Newton steps along it. HSE06 and PBEsol each moved the atoms again, without strain. Each method has its own lattice and elastic constants, and its cutoff's middle is 450 eV in r²SCAN, 390 eV in HSE06 and 390 eV in PBEsol. Each relaxed cell was searched for lower electronic states. A strained one starts from the unstrained structure and magnetic order, so another form may come lower under strain. Dipoles come from the stress less the perfect supercell's, averaged over the defect's own symmetry. Charged formation energies have Kumagai and Oba's correction, with r²SCAN's static permittivity and its slope in the strain. Their dipoles take the band edge's own slope, in place of the program's estimated offset. A barrier is a plain difference of energies.", "known_error": "This kind missed its check against measurements. The main methods missed five measured migration volumes, all small, by 93% of their mean size on average. Only one was in a host with a gap, germanium, where r²SCAN has the right sign but over twice the size. No saddle's anisotropy was checked. A migration volume can depend on the supercell's size, mostly in oxides and Ge. In r²SCAN a larger supercell changed 13 of 77 migration volumes by over 10% and 0.5 Å³, with a median of 19% among those. Ten of them were among the 32 in oxides, and two among the five in Ge.", "definitions": "Strain and stress are positive in tension. The conventional cell's a lies along x and its b in the plane of x and y, and tensors are listed as xx, yy, zz, yz, xz and xy. The elastic dipole is minus the formation energy's slope in the strain, with the atoms' chemical potentials fixed. The relaxation volume is that energy's slope in the pressure, where 1 Å³ is 6.24 meV/GPa. It's the crystal's change of volume at a fixed number of sites. An atom's listed neighbours are only its nearest, and may leave out bonds that are over about a tenth longer. A charged defect's values depend on where its electrons go, and have the Fermi level tied to the valence band's top unless they name the conduction band. Where a strain splits either edge, dipoles and slopes take its mean. The barrier is the saddle's energy over the lowest form's, which needn't lie beside it, and leaves out the defect's formation. The migration dipole is the saddle's less the mean over the lowest form's orientations, and a positive migration volume means that pressure raises the barrier. Under biaxial strain the crystal is a film on the named plane with a free face, and under uniaxial stress a bar along the named direction with free sides, both by linear elasticity. Slopes are for the printed orientation under each equivalent plane or direction. The series takes at each sign the one that lowers the energy most, as if the defect could turn, and does so for the form and the saddle separately, so it gives the easiest copy of this hop, which needn't be enough for long-range travel. The barrier's slopes hold only while a strain splits the lowest form's orientations by less than kT.", "notes": ["Another form lay within 0.15 eV of the lowest, and could fall below it under strain.", "This charge needn't be the stable one at a given Fermi level."], "host_crystal": {"space_group": "F-43m", "a_b_c_Å": {"r²SCAN": [5.452, 5.452, 5.452], "HSE06": [5.465, 5.465, 5.465], "PBEsol": [5.438, 5.438, 5.438]}, "volume_per_atom_Å3": {"r²SCAN": 20.26, "HSE06": 20.4, "PBEsol": 20.1}, "bulk_modulus_GPa": {"r²SCAN": 88, "HSE06": 88, "PBEsol": 85}, "elastic_constants_in_r²SCAN_GPa": {"C11": 142, "C12": 61, "C44": 73}, "band_gap_eV": {"r²SCAN": 1.85, "HSE06": 2.27, "PBEsol": 1.46}, "gap_under_pressure_meV_per_GPa": {"r²SCAN": -19.1, "HSE06": -20.1, "PBEsol": -21.1}}, "lowest_form": {"charge": 1, "net_spin_μB": 0, "structure_in_r²SCAN": {"point_group_within_0.04_Å": "-43m", "in_words": "One Na lies between the sites, with 4 Ga at 2.56 Å and 6 P at 2.75 Å.", "nearest_atoms_Å": ["Na 0.00 0.00 0.00", "Ga -1.48 1.48 1.48", "Ga 1.48 -1.48 1.48", "Ga -1.48 -1.48 -1.48", "Ga 1.48 1.48 -1.48", "P 0.00 0.00 -2.75", "P 0.00 -2.75 0.00", "P 2.75 0.00 0.00", "P -2.75 0.00 0.00", "P 0.00 2.75 0.00", "P 0.00 0.00 2.75"]}, "Bader_charges_and_volumes_in_r²SCAN": "Na +0.79 e and 6.8 Å³; the perfect host's Ga +0.92 e and 14.7 Å³; the perfect host's P -0.92 e and 25.8 Å³", "elastic_dipole_eV": {"r²SCAN": [8.6, 8.6, 8.6, 0.0, 0.0, 0.0], "HSE06": [8.3, 8.3, 8.3, 0.0, 0.0, 0.0], "PBEsol": [8.4, 8.4, 8.4, 0.0, 0.0, 0.0]}, "relaxation_volume_Å3": {"r²SCAN": 15.7, "HSE06": 15.2, "PBEsol": 15.8}, "relaxation_volume_with_the_Fermi_level_at_the_conduction_band_Å3": {"r²SCAN": 12.6, "HSE06": 12.0, "PBEsol": 12.4}}, "saddle": {"charge": 1, "net_spin_μB": 0, "structure_in_r²SCAN": {"point_group_within_0.04_Å": "3m", "in_words": "One Na lies between the sites, with 3 P at 2.43 Å and 3 Ga at 2.52 Å.", "nearest_atoms_Å": ["Na 0.00 0.00 0.00", "P 2.16 0.78 0.79", "P -0.79 0.78 -2.16", "P -0.79 -2.16 0.79", "Ga 0.76 -0.76 2.28", "Ga -2.28 -0.76 -0.76", "Ga 0.76 2.28 -0.76"]}, "Bader_charges_and_volumes_in_r²SCAN": "Na +0.78 e and 7.1 Å³", "elastic_dipole_eV": {"r²SCAN": [11.4, 11.4, 11.4, -3.4, 3.4, 3.4], "HSE06": [11.1, 11.1, 11.1, -3.3, 3.3, 3.3], "PBEsol": [10.9, 10.9, 10.9, -3.1, 3.1, 3.1]}, "relaxation_volume_Å3": {"r²SCAN": 20.7, "HSE06": 20.2, "PBEsol": 20.6}, "relaxation_volume_with_the_Fermi_level_at_the_conduction_band_Å3": {"r²SCAN": 17.7, "HSE06": 17.0, "PBEsol": 17.2}}, "hop": {"largest_moves_between_its_ends": "Na by (-1.4, 1.4, 1.4) Å", "barrier_eV": {"r²SCAN": 1.13, "HSE06": 1.1, "PBEsol": 1.05}, "migration_dipole_eV": {"r²SCAN": [2.8, 2.8, 2.8, -3.4, 3.4, 3.4], "HSE06": [2.7, 2.7, 2.7, -3.3, 3.3, 3.3], "PBEsol": [2.6, 2.6, 2.6, -3.1, 3.1, 3.1]}, "migration_volume_Å3": {"r²SCAN": 5.0, "HSE06": 5.0, "PBEsol": 4.8}, "slopes_of_the_barrier": {"meV_per_%_of_biaxial_strain": {"(0 0 1), (0 1 0), (1 0 0)": {"r²SCAN": -32, "HSE06": -31, "PBEsol": -28}}, "meV_per_%_of_strain_under_uniaxial_stress": {"[1 1 0], [0 1 -1], [1 0 1]": {"r²SCAN": -50, "HSE06": -49, "PBEsol": -46}, "[1 -1 0], [1 0 -1], [0 1 1]": {"r²SCAN": 19, "HSE06": 18, "PBEsol": 18}}}, "classical_rates_with_an_assumed_prefactor_of_1e13_per_s": {"at_400_°C": {"log10_of_hops_per_s": {"r²SCAN": 4.6, "HSE06": 4.8, "PBEsol": 5.1}, "factor_at_1_GPa_of_pressure": {"r²SCAN": 0.58, "HSE06": 0.58, "PBEsol": 0.59}, "range_of_the_methods_in_decades": 0.6}}}, "agreement_of_the_methods": "Each of the defect's volumes and slopes has 3 methods. Of the 8 that aren't close to zero, they agree on every sign, and their range is a median 4% of the largest size.", "series_in_r²SCAN": {"hydrostatic_pressure": {"volume_change_%": [-1.5, 0.0, 1.5], "pressure_GPa": [1.36, 0.0, -1.27], "lowest_form": {"mean_distance_from_Na_to_its_4_nearest_Ga_Å": [2.546, 2.559, 2.571]}, "saddle": {"mean_distance_from_Na_to_its_3_nearest_P_Å": [2.417, 2.427, 2.438]}, "barrier_eV": [1.168, 1.126, 1.085]}, "biaxial_strain_on_(0 0 1)_unless_another_is_named": {"strain_%": [-2.0, -1.0, 0.0, 1.0, 2.0], "stress_GPa": [-3.24, -1.57, 0.0, 1.46, 2.83], "volume_change_per_unit_strain": 1.15, "lowest_form": {"mean_distance_from_Na_to_its_4_nearest_Ga_Å": [2.54, 2.549, 2.559, 2.568, 2.577]}, "saddle": {"mean_distance_from_Na_to_its_3_nearest_P_Å": [2.411, 2.419, 2.427, 2.436, 2.444]}, "barrier_eV": [1.184, 1.157, 1.126, 1.093, 1.058]}, "uniaxial_stress_along_[1 1 0]_unless_another_is_named": {"strain_%": [-1.0, 0.0, 1.0], "stress_GPa": [-1.52, 0.0, 1.45], "volume_change_per_unit_strain": 0.56, "lowest_form": {"mean_distance_from_Na_to_its_4_nearest_Ga_Å": [2.554, 2.559, 2.563]}, "saddle": {"direction": ["[1 -1 0]", null, "[1 1 0]"], "mean_distance_from_Na_to_its_3_nearest_P_Å": [2.426, 2.427, 2.434]}, "barrier_eV": [1.106, 1.126, 1.077]}}, "run_times": ["r²SCAN relaxation and search for lower states of the perfect supercell, in the DFT code (256 atoms): 176 s on 32 vCPUs (AMD EPYC).", "r²SCAN relaxation and search for lower states, in the DFT code (257 atoms): 152 s on 32 vCPUs (AMD EPYC).", "r²SCAN relaxations and searches for lower states under strain of the perfect supercell, in the DFT code, 4 runs (256 atoms): 316 to 649 s each on 32 vCPUs (AMD EPYC).", "r²SCAN relaxations and searches for lower states under strain, in the DFT code (257 atoms): 1,199 s on 32 vCPUs (Intel Xeon).", "r²SCAN saddle search and search for lower states, in the DFT code (257 atoms): 731 s on 32 vCPUs (Intel Xeon).", "r²SCAN saddle searches and searches for lower states under strain, in the DFT code (257 atoms): 987 s on 32 vCPUs (AMD EPYC).", "HSE06 relaxation and search for lower states of the perfect supercell, in the DFT code (256 atoms): 56 s on one H200.", "HSE06 relaxation and search for lower states, in the DFT code (257 atoms): 1,288 s on 32 vCPUs (AMD EPYC).", "HSE06 saddle search and search for lower states, in the DFT code (257 atoms): 1,388 s on 32 vCPUs (AMD EPYC).", "PBEsol relaxation and search for lower states of the perfect supercell, in the DFT code (256 atoms): 196 s on 16 vCPUs (AMD EPYC).", "PBEsol relaxation and search for lower states, in the DFT code (257 atoms): 528 s on 16 vCPUs (Intel Xeon).", "PBEsol saddle search and search for lower states, in the DFT code (257 atoms): 528 s on 16 vCPUs (Intel Xeon)."]}